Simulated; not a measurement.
{"formula": "LiLuPtPb", "space_group": "F-43m", "property": "orbital make-up of the electronic states", "method": {"name": "r²SCAN, with Löwdin's projections of the states", "program": "our DFT code", "known_error": "In our tests on 61 crystals, our DFT code and VASP agreed within 0.05 eV on a centre and 1 point on a share nine times in ten, but another choice of orbitals often changes a share by 10 to 60% of itself, and typically moves a centre by 0.1 eV, or by 0.3 for an early metal's d and 0.7 for a metal's p."}, "notes": ["Our DFT code projects the states on free atoms' orbitals, made orthogonal by Löwdin's method, and our own script averages over energy, so counts and shares are approximate.", "A shell's centre is the mean energy of the middle 80% of its filled states, over all its element's atoms, and its marks are the means around their 10% and 90% points. Its count includes its share of the bonds, so a formally empty shell has one too.", "Energies are from the Fermi level, and states are counted down to −12 eV, or −17 for Lu 5d, Pb 6s and Pb 6p. A shell may have gaps between its marks, so its centre is a mean and needn't be a level. Weight in a distant band can pull a mark far out, and the centre too.", "Densities of states are of both spins, and are converged to about 5%, except beside narrow peaks and in dips. Those at the Fermi level are averaged over about 0.1 eV, so beside a steep edge they take in its tail.", "The rest of the states lies in shells that aren't named, such as most elements' outer s, or in no orbital, as between the atoms. Most metals' empty p shells aren't projected on, so their neighbours' counts and shares take in part of that weight.", "The d shell of Lu is wide enough to take in part of the neighbours' states, so its weight in the filled states and at the Fermi level can be too high.", "r²SCAN puts Lu's filled 4f levels too high, so their centre is too shallow.", "These states are calculated without spin–orbit coupling, which would split Lu 4f, Pb 6p and Pt 5d."], "caution": "The crystal's structure or ground state is in some doubt; see the notes after the results.", "values": {"filled_shells": {"Lu 5d": {"electrons_per_atom": 2.3, "centre_eV": -2.79, "lower_mark_eV": -7.4, "upper_mark_eV": -0.6}, "Lu 4f": {"electrons_per_atom": 14.0, "centre_eV": -5.26, "lower_mark_eV": -5.3, "upper_mark_eV": -5.2}, "Pt 5d": {"electrons_per_atom": 9.0, "centre_eV": -3.74, "lower_mark_eV": -4.8, "upper_mark_eV": -2.5}, "Pb 6s": {"electrons_per_atom": 1.4, "centre_eV": -9.61, "lower_mark_eV": -10.4, "upper_mark_eV": -4.8}, "Pb 6p": {"electrons_per_atom": 3.2, "centre_eV": -3.24, "lower_mark_eV": -5.7, "upper_mark_eV": -1.0}}, "states_at_the_fermi_level_per_eV_per_atom": 0.005, "mean_states_per_eV_per_atom_in_ranges_from_the_fermi_level": {"−1.5 to 0 eV": 0.38, "−0.3 to 0 eV": 0.085, "0 to 0.3 eV": 0.003, "0 to 1.5 eV": 0.21}, "shares_at_the_fermi_level_percent": {"Lu 5d": 76, "Pb 6p": 12, "Pt 5d": 2, "Pb 6s": 1, "the rest": 9}, "states_at_the_fermi_level_per_eV_per_atom_of_its_element": {"Lu 5d": 0.014, "Lu 4f": 0.0, "Pt 5d": 0.0, "Pb 6s": 0.0, "Pb 6p": 0.002}}, "structure": {"cell": {"a": 6.712}, "sites": [["Li", "4a", 0, 0, 0], ["Lu", "4c", 0.25, 0.25, 0.25], ["Pt", "4b", 0.5, 0.5, 0.5], ["Pb", "4d", 0.75, 0.75, 0.75]], "relaxed_in": "r²SCAN", "starting_structure": "a calculated one from the Open Quantum Materials Database"}, "ground_state": {"method": "r²SCAN", "program": "our DFT code", "energy_above_hull_meV_per_atom": 52, "magnetic_order": "none"}, "notes_on_the_results": {"notes": ["Within 1.5 eV of the Fermi level the density of states, per eV and atom and averaged over about 0.1 eV, is highest (0.68) at −1.40 eV. It stays above half of that from −2.58 to −0.68 eV, which reaches beyond those 1.5 eV. Within 1.5 eV of the Fermi level it is lowest (0.002) at +0.10 eV.", "The remaining notes are on the crystal's structure and ground state.", "The ground state's bands, in r²SCAN, touch or overlap only slightly, and that functional can close a real gap."]}, "run_times": {"this_property": ["Our DFT code, r²SCAN single point with density of states (4 atoms, 9×9×9 k-mesh, 17×17×17 k-mesh for the density of states): 36 s on 4 vCPUs (Intel Xeon)."]}}